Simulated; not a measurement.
{"formula": "SrBi(BO3)2", "space_group": "C2/c", "property": "plasma frequency and Fermi velocity", "method": {"name": "r²SCAN", "program": "The DFT code and BoltzTraP2 26.3.1", "known_error": "In our tests on 28 metals, its plasma frequencies missed the measured ones by 13% in the median and were mostly too high, most of all in the magnets Fe and FeSn, at 1.7 and 2.6 times the measured."}, "notes": ["BoltzTraP2 interpolated the bands from 632 irreducible k-points. The sums over the Fermi surface are at 300 K, without spin–orbit coupling. The plasma frequency is Drude's, unscreened. All electrons are taken to have one mean free path λ, which isn't calculated. Correlations that make electrons heavier are left out."], "caution": "The crystal's structure or ground state is in some doubt; see the notes after the results.", "structure": {"cell": {"a": 8.777, "b": 9.703, "c": 6.547, "beta": 107.91}, "sites": [["Sr", "4e", 0, 0.1153, 0.25], ["Bi", "4e", 0, 0.6731, 0.25], ["B", "8f", 0.2266, 0.4055, 0.2261], ["O", "8f", 0.1112, 0.3187, 0.1081], ["O", "8f", 0.1213, 0.14, 0.6591], ["O", "8f", 0.2111, 0.4545, 0.7452]], "relaxed_in": "r²SCAN", "starting_structure": "a calculated one from the Alexandria database"}, "values": {"plasma_frequency_eV": 2.08, "rms_fermi_velocity_1e5_m_per_s": 2.71, "resistivity_times_mean_free_path_1e-16_ohm_m2": 32.9, "lowest_plasma_frequency_eV": 0.29, "highest_plasma_frequency_eV": 2.7, "resistivity_times_mean_free_path_along_best_axis_1e-16_ohm_m2": 20.3, "resistivity_times_mean_free_path_along_worst_axis_1e-16_ohm_m2": null}, "ground_state": {"method": "r²SCAN", "program": "dft", "energy_above_hull_meV_per_atom": 63, "magnetic_order": "none"}, "notes_on_the_results": {"notes": ["The plasma frequency is 2.70 eV along b, 2.37 along a and 0.29 normal to the ab plane, with a root mean square of 2.08. On their own k-mesh, these sums have 0.30 states per eV and atom at the Fermi level.", "The resistivity times λ is 20.3 × 10⁻¹⁶ Ω m² along b, 24.3 along a and 1700 normal to the ab plane, with a harmonic mean of 32.9. A product of over 999 isn't given as a value, since it is only rough, and the k-mesh's noise can make it far too low.", "The remaining notes are on the crystal's structure and ground state.", "By the formula's charges, its Bi has a partly filled s shell, so in the real crystal those ions may split into two valences and open a gap. In our tests BaBiO₃, SrBiO₃ and BiO₂ were metals with one Bi site, but had gaps in lower forms with two."]}, "run_times": {"this_property": ["r²SCAN single point with band energies, 5 runs (20 atoms, 160 k-points): from 18 s (bands at 88 k-points) to 35 s (bands at 632 k-points) on 16 vCPUs (AMD EPYC), summing to 2.0 min.", "BoltzTraP2, band interpolation and Boltzmann transport, 3 runs (20 atoms, 2 bands): from 3 s (234 irreducible k-points) to 4 s (632 irreducible k-points) on 4 vCPUs (AMD EPYC), summing to 11 s.", "Together these used 32 vCPU-minutes."]}}